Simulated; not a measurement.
{"formula": "BaPd", "space_group": "Cmcm", "property": "surface energy and work function", "of": {"face": "(0 0 1)", "termination": "BaPd, with BaPd at 2.34 Å beneath it as cut"}, "method": {"name": "r²SCAN on a slab", "program": "dft", "known_error": "In our r²SCAN tests, work functions were 0.2 eV too low on average and up to 0.7 (37 faces of 16 crystals), and five elements' mean surface energies within 21% of measurement; compounds' are untested."}, "notes": ["The surface stress is rough: in our test on one face of a metal, it went from 0.8 to 1.9 N/m with the mesh and the thickness.", "The slab is bare and stoichiometric. A learned potential (PET-OMat) chose its cut and starting positions, from which r²SCAN relaxed it. A reconstruction may have been missed, and no other thickness was tried.", "The remaining notes are on the crystal's structure and ground state.", "A real form can lie above another if it is made at high pressure or temperature. DFT can also misrank two forms, as r²SCAN puts rutile above anatase, and hcp Co above bcc."], "caution": "The crystal's structure or ground state is in some doubt; see the notes after the results.", "structure": {"cell": {"a": 4.426, "b": 11.829, "c": 4.679}, "sites": [["Ba", "4c", 0, 0.1376, 0.25], ["Pd", "4c", 0, 0.431, 0.25]], "relaxed_in": "r²SCAN", "starting_structure": "a calculated one from the Materials Project", "slab": {"atoms": 12, "thickness_A": 14.0, "surface_cell": {"a": 4.43, "b": 6.32, "gamma": 110.5}}}, "values": {"surface_energy_J_per_m2": 0.61, "work_function_eV": 2.54, "tensile_surface_stress_averaged_over_directions_N_per_m": 0.6, "outer_atoms_move_out_from_slab_middle_A": {"Ba": 0.07, "Pd": -0.28}}, "ground_state": {"method": "r²SCAN", "program": "dft", "energy_above_hull_meV_per_atom": 9, "magnetic_order": "none"}, "notes_on_the_results": {"notes": ["The cut breaks 15.3 Ba–Pd (3.32 Å), 11.5 Ba–Ba (4.01 to 4.18 Å) and 3.8 Pd–Pd (2.85 Å) bonds per nm², for the two new faces together.", "Another cut of this face gives 0.71 J/m².", "The remaining notes are on the crystal's structure and ground state.", "The crystal lies 9 meV per atom above another structure of this formula, one from the Materials Project in space group P6_3/mmc."]}, "run_times": {"this_property": ["The learned potential PET-OMat, first guess at the structure, which DFT may not use (4 atoms): 8 s on 4 vCPUs (Intel Xeon).", "The learned potential PET-OMat, screening and relaxations of candidate slabs, 3 runs (at most 112 atoms): from 22 s (1 face) to 1.8 min (12 faces) on 16 vCPUs, summing to 2.8 min.", "r²SCAN relaxation in a fixed cell, 4 runs (cell with vacuum): from 14 s (12 atoms, 81 k-points, 3 steps) to 80 s (24 atoms, 30 k-points, 4 steps) on 16 vCPUs (AMD EPYC), summing to 2.4 min.", "r²SCAN single point, 5 runs: from 19 s (12 atoms, 156 k-points, cell with vacuum) to 1.8 min (24 atoms, 63 k-points, cell with vacuum) on 16 vCPUs (AMD EPYC), summing to 3.1 min.", "r²SCAN single point, 3 runs (4 atoms): from 36 s (2,366 k-points) to 47 s (1,728 k-points) on 4 vCPUs (AMD EPYC), summing to 2.1 min.", "Together these used 2.4 vCPU-hours.", "These runs were for 4 cuts of its faces together."]}}